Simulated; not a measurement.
{"formula": "Cs2PbZrO4", "space_group": "Pmmn", "property": "orbital make-up of the electronic states", "method": {"name": "r²SCAN, with Löwdin's projections of the states", "program": "our DFT code", "known_error": "In our tests on 61 crystals, our DFT code and VASP agreed within 0.05 eV on a centre and 1 point on a share nine times in ten, but another choice of orbitals often changes a share by 10 to 60% of itself, and typically moves a centre by 0.1 eV, or by 0.3 for an early metal's d and 0.7 for a metal's p."}, "notes": ["Our DFT code projects the states on free atoms' orbitals, made orthogonal by Löwdin's method, and our own script averages over energy, so counts and shares are approximate.", "A shell's centre is the mean energy of the middle 80% of its filled states, over all its element's atoms, and its marks are the means around their 10% and 90% points. Its count includes its share of the bonds, so a formally empty shell has one too.", "What a shell has below the lowest energy that is counted, as in the 2s bands of N, O and F, is left out, so its count can be short.", "Energies are from the valence-band top, and states are counted down to −12 eV, or −17 for Cs 5p and Pb 6s. A shell may have gaps between its marks, so its centre is a mean and needn't be a level. Weight in a distant band can pull a mark far out, and the centre too.", "The shares of the highest filled and the lowest empty state are means over any states that are degenerate with them. Those within 0.3 eV can differ, since a flatter band nearby can outweigh that state.", "The empty d shell of Cs isn't projected on, so the other atoms' shares take in part of that weight.", "These states are calculated without spin–orbit coupling, which would split Cs 5p and Pb 6p.", "The remaining notes are on the crystal's structure and ground state.", "The gap in r²SCAN is typically 20 to 30% too narrow, by our tests.", "With spin–orbit coupling a gap in r²SCAN is usually too narrow, so it needn't be nearer the real one than the gap without."], "caution": "Some of these results are doubtful; see the notes after them.", "structure": {"origin_choice": 2, "cell": {"a": 6.432, "b": 8.386, "c": 6.954}, "sites": [["Cs", "4e", 0.25, 0.0093, 0.2224], ["Pb", "2a", 0.25, 0.25, 0.7348], ["Zr", "2b", 0.25, 0.75, 0.6466], ["O", "4e", 0.25, 0.555, 0.7979], ["O", "4f", 0.0035, 0.25, 0.5187]], "relaxed_in": "r²SCAN", "starting_structure": "a calculated one from the Alexandria database"}, "values": {"filled_shells": {"Cs 5p": {"electrons_per_atom": 5.9, "centre_eV": -7.38, "lower_mark_eV": -7.8, "upper_mark_eV": -6.9}, "Pb 6s": {"electrons_per_atom": 1.7, "centre_eV": -5.67, "lower_mark_eV": -7.4, "upper_mark_eV": -0.3}, "Pb 6p": {"electrons_per_atom": 1.2, "centre_eV": -2.36, "lower_mark_eV": -4.8, "upper_mark_eV": -0.7}, "Zr 4d": {"electrons_per_atom": 2.1, "centre_eV": -2.16, "lower_mark_eV": -3.9, "upper_mark_eV": -1.1}, "O 2p": {"electrons_per_atom": 5.0, "centre_eV": -1.52, "lower_mark_eV": -3.2, "upper_mark_eV": -0.4}}, "shares_within_0.3_eV_of_the_valence_band_top_percent": {"O 2p": 69, "Pb 6s": 13, "Pb 6p": 6, "Zr 4d": 5, "the rest": 7}, "shares_within_0.3_eV_of_the_conduction_band_bottom_percent": {"Pb 6p": 43, "Zr 4d": 9, "O 2p": 7, "the rest": 41}, "shares_of_the_highest_filled_state_percent": {"O 2p": 71, "Pb 6s": 15, "Pb 6p": 5, "Zr 4d": 2, "the rest": 7}, "shares_of_the_lowest_empty_state_percent": {"Pb 6p": 44, "Zr 4d": 9, "O 2p": 6, "Pb 6s": 1, "the rest": 41}}, "ground_state": {"method": "r²SCAN", "program": "our DFT code", "energy_above_hull_meV_per_atom": 78, "magnetic_order": "none"}, "notes_on_the_results": {"notes": ["The highest energy at which Cs 5p holds most of the states is −7.04 eV, and the next band begins 0.30 eV above that.", "The rest of the states lies in shells that aren't named, such as most elements' outer s, or in no orbital, as between the atoms. At the conduction-band bottom it is so large that the named shells are a poor description. Most metals' empty p shells aren't projected on, so their neighbours' counts and shares take in part of that weight."]}, "run_times": {"this_property": ["Our DFT code, r²SCAN single point with density of states (16 atoms, 48 k-points, 504-point k-mesh for the density of states): 54 s on 16 vCPUs (Intel Xeon)."]}}